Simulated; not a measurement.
{"formula": "CsTlCdBr4", "space_group": "P2_1/m", "property": "spin–orbit splittings at the band edges", "method": {"name": "r²SCAN with spin–orbit coupling", "program": "dft", "known_error": "In our tests on 11 semiconductors with no atom heavier than tellurium, r²SCAN's split-off energies were typically 5% under the measured ones (in Carrier and Wei, arXiv:cond-mat/0403409), while its gaps are usually too narrow, and its spin splittings have had only one test against measurement (Sakano et al., arXiv:1205.3005)."}, "notes": ["The bands, and so the gap, were made self-consistent with spin–orbit coupling, with no atom moved.", "The crystal has an inversion, which with time reversal keeps every level twofold, so no band's spins are split.", "Coordinates of k are in the reciprocal axes of the conventional cell.", "The remaining notes are on the crystal's structure and ground state.", "Without spin–orbit coupling, the gap in r²SCAN+rVV10 of a halide of Tl or Pb is typically about 10% too narrow.", "With spin–orbit coupling a gap in r²SCAN+rVV10 is usually too narrow, so it needn't be nearer the real one than the gap without."], "caution": "The crystal's structure or ground state is in some doubt; see the notes after the results.", "structure": {"cell": {"a": 6.656, "b": 7.665, "c": 10.695, "beta": 114.09}, "sites": [["Cs", "2e", 0.2037, 0.25, 0.4194], ["Tl", "2e", 0.3288, 0.25, 0.979], ["Cd", "2e", 0.6923, 0.25, 0.7986], ["Br", "2e", 0.8812, 0.25, 0.6325], ["Br", "2e", 0.9091, 0.25, 0.0623], ["Br", "4f", 0.5676, 0.0194, 0.2591]], "relaxed_in": "r²SCAN+rVV10", "starting_structure": "a calculated one from the Alexandria database"}, "values": {"r²SCAN_gap_without_the_coupling_eV": 3.88, "r²SCAN_gap_with_the_coupling_eV": 3.54, "valence_top_at": "zone-boundary point k = (0.5, 0, 0)", "conduction_bottom_at": "zone-boundary point k = (0.5, 0, 0)", "valence_spin_splitting_meV": 0, "valence_spin_splitting_coefficient_α_eV_Å": 0, "conduction_spin_splitting_meV": 0, "conduction_spin_splitting_coefficient_α_eV_Å": 0}, "ground_state": {"method": "r²SCAN+rVV10", "program": "dft", "energy_above_hull_meV_per_atom": 44, "magnetic_order": "none"}, "notes_on_the_results": {"notes": ["Without the coupling, neither edge is a threefold level that lies clear of the other bands, so no split-off energy is given.", "The remaining notes are on the crystal's structure and ground state.", "The crystal's relaxation moved far from the starting structure."]}, "run_times": {"this_property": ["r²SCAN single point (14 atoms, 24 k-points): 22 s on 4 vCPUs (Intel Xeon).", "r²SCAN single point (14 atoms, 80 k-points): 17 s on 16 vCPUs (Intel Xeon).", "r²SCAN single point with band energies, 2 runs (14 atoms, 24 k-points): 7 s (bands at 54 k-points) and 13 s (bands at 32 k-points) on 16 vCPUs.", "r²SCAN single point with band energies, 2 runs (14 atoms, 24 k-points): 28 s (bands at 20 k-points) and 32 s (bands at 10 k-points) on 4 vCPUs (Intel Xeon).", "r²SCAN+SOC single point with band energies (14 atoms, 24 k-points, with a search for the band edges over many further k-points): 26 s on 16 vCPUs (Intel Xeon).", "Together these used 22 vCPU-minutes."]}}